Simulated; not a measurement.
{"formula": "NaBa3TaO6", "space_group": "R-3c", "property": "point defect", "of": {"defect": "Ta vacancy"}, "method": {"name": "HSE06 supercell at one k-point, with the atoms held where r²SCAN left them after a search in PBEsol, and corrected for its size", "program": "VASP 6.6.1, with our DFT code for the band gap and the permittivities, and pydefect 0.10.1 for the correction", "known_error": "This sort of defect wasn't checked systematically, but donors' levels deeper than 0.1 eV were 0.3 eV from measured ones on average, and anion vacancies' 0.5 eV; it binds localised holes less deeply than our study in r²SCAN, by up to 2 eV in the widest gaps."}, "notes": ["Charges from +3 to −5 were calculated, in a supercell of 66 atoms whose images lie 10.3 Å apart. There, at one mean-value k-point, away from Γ, VASP relaxed 71 defect structures with PBEsol, and then, with r²SCAN, the best at each charge that the defect held. A relaxation stops, often at its first step in the second functional, once it is predicted to gain under 4 meV more in the first or 8 meV in the second, and that gain is counted. One that runs out of steps may have up to 50 meV left. The size correction (after Kumagai and Oba) uses a static permittivity of 15 to 22 by axis.", "The remaining notes are on the crystal's structure and ground state.", "In a wide-gap oxide of Ti, V, Nb, Ta, Mo or W, the gap in r²SCAN is typically 0 to 15% below the measured edge of absorption, by our tests."], "caution": "Some of these results are doubtful; see the notes after them.", "structure": {"cell": {"a": 10.296, "c": 11.936}, "sites": [["Na", "6a", 0, 0, 0.25], ["Ba", "18e", 0.3513, 0, 0.25], ["Ta", "6b", 0, 0, 0], ["O", "36f", 0.0202, 0.1683, 0.4021]], "relaxed_in": "r²SCAN", "starting_structure": "a calculated one from the Materials Project"}, "values": {"stable_charges": null, "transition_levels": null}, "ground_state": {"method": "r²SCAN", "program": "our DFT code", "energy_above_hull_meV_per_atom": 0, "magnetic_order": "none"}, "notes_on_the_results": {"notes": ["VASP then ran HSE06 on nine of the defect's structures and on the perfect cell, with the atoms held. Those are the states that were stable in r²SCAN or might become so, and the hybrid hasn't tested any other charge. The valence-band top is the perfect cell's highest level, moved by r²SCAN's step from its k-point to the true top, and the gap of 4.9 eV is HSE06's by our DFT code. These values leave out spin–orbit coupling, which hardly changes the ground state's gap.", "Its levels in HSE06 aren't settled, since not every run finished soundly.", "Counting from the valence-band top, the study from r²SCAN's energies, in the same gap, has (+2/+1) at 1.22 eV; (+1/0) at 1.29 eV; (0/−1) at 1.59 eV; (−1/−3) at 1.96 eV; (−3/−4) unsettled at 2.10 eV; (−4/−5) at 2.38 eV. That study's energy at a charge of −4 isn't plain r²SCAN's, whose self-interaction tends to spread a carrier. The trapped hole's energy is taken from its orbital, as calculated in the same structure without that carrier.", "These further numbers aren't settled. By HSE06's own states, at +2, +1, 0, −1, −2, −3, −4 and −5, (+2/+1) lies 1.05 eV above the valence-band top, (+1/0) lies 1.48 eV above the valence-band top, (0/−1) lies 1.51 eV above the valence-band top, (−1/−3) lies 1.99 eV above the valence-band top, the metastable (−4/−5) lies 2.14 eV above the valence-band top and (−3/−5) lies 2.37 eV above the valence-band top."]}, "run_times": {"this_property": ["Our DFT code, r²SCAN single point (22 atoms, 32 k-points): 14 s on 4 vCPUs (Intel Xeon).", "Our DFT code, HSE06 single point with band energies (22 atoms, 3×3×3 k-mesh, bands at 1 k-point): 92 s on 16 vCPUs (Intel Xeon).", "Our DFT code, r²SCAN single point with band energies (22 atoms, 54 k-points, bands at 4 k-points): 16 s on 4 vCPUs (Intel Xeon).", "Our DFT code, r²SCAN DFPT Γ-point phonons, permittivity and Born charges with their ground state (22 atoms, 32 k-points, further k-points of its own for the field's response): 48 s on 16 vCPUs (AMD EPYC).", "pydefect, finite-size charge corrections, 92 runs: 1 to 6 s each on 4 vCPUs, summing to 3.9 min.", "Its runs, timed or not, include those on the perfect crystal, and the semilocal search for the defect's structures."]}}